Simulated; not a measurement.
{"material": "amorphous SiO₂/largely crystalline HfO₂ with an oxide layer of 75% Ge and 25% Ca", "family": "dipole layers between amorphous silica and largely crystalline hafnia", "design": {"dopant": "Ge", "codopant": "Ca", "share": 25}, "added_cations_1e14_per_cm2": {"Ca": 1.81, "Ge": 5.44}, "method": "Learned potentials made this structure. NEP89 quenched the two films, and PET-MAD relaxed them, and then, with every mass set to 25 u, melted the middle of the stack at 5000 K, held it at 3200 K for 4.5 ps, cooled it to 1400 K in 9 ps and then to 100 K, and relaxed it. r²SCAN at 500 eV (PAW, Γ point, dipole correction) then relaxed it for up to 12 steps, towards 0.12 eV/Å. Atoms tagged 0 stayed where the potentials put them, and those tagged 2 moved as one body. The undoped stacks' and crystalline oxides' values were calculated beforehand in the DFT code, with the same PAW files. A threshold shift is the vacuum step of a blank, which is the same stack with a layer of HfO₂, less this stack's.", "check_against_measurements": "This method missed its check: for six elements, differences between mean shifts were 0.32 V off, where 0.25 was allowed and predicting no change gives 0.44. That supports a large change's direction, and not its size. The other quantities are unchecked. No measured shift was compared for Ca. No measured shift was compared for Ge.", "limits": "There is no silicon channel, gate metal or fixed charge, and the layer was put at the interface by hand. The potentials have no explicit long-range electrostatics. PET-MAD's energies favour large dipoles more than r²SCAN's do, so it probably exaggerates differences between layers. The slab's free faces can set its gap. The melt's height is fixed by an assumed volume for each oxide, which the added thickness mostly repeats.", "note": "This is one small glass. Its step scatters from glass to glass by 0.6 to 1.2 V, depending on the layer, so only the mean of many is a prediction. A state's shares are as the DFT code divides it among the atoms, and another division would give other shares.", "zero_of_the_shifts": "The blank only adds HfO₂ to HfO₂, which should shift nothing, yet its vacuum step lies 0.26 ± 0.05 V from that of the stack with no layer, for an unknown cause. So the zero of these shifts is unsure by about that much, and those from the blank were mostly more negative than the measured ones. This layer's mean shift is negative from the blank and positive from the stack with no layer, so the calculation doesn't show which way it moves a threshold.", "threshold_shift_of_all_cells_V": {"mean": -0.26, "standard_error": 0.087, "cells": 128, "mean_from_the_stack_with_no_layer": 0.005}, "r2SCAN": {"vacuum_step_hafnia_less_silica_eV": -0.893, "slab_gap_eV": 3.788, "highest_filled_state_shares": {"O": 0.95, "Si": 0.04, "Hf": 0.0, "Ge": 0.0, "Ca": 0.01}, "lowest_empty_state_shares": {"O": 0.57, "Si": 0.38, "Hf": 0.01, "Ge": 0.02, "Ca": 0.01}, "threshold_shift_V": -0.075, "largest_force_left_eV_per_angstrom": 0.085, "dopants": {"Ca": {"effective_coordination_number": 4.24, "oxygen_bond_angstrom": 2.316, "share_of_its_oxygens_on_Si": 0.56, "share_of_its_oxygens_on_Hf": 0.44}, "Ge": {"effective_coordination_number": 4.19, "oxygen_bond_angstrom": 1.77, "share_of_its_oxygens_on_Si": 0.36, "share_of_its_oxygens_on_Hf": 0.45}}, "Si_O_Si_bridges": 41, "oxygens_on_one_Si": 13, "O_O_bonds": 0}, "structure_from_the_learned_potentials": {"cell_angstrom": [10.5, 10.5, 29.0], "elements": "O O O Si O O Si O O Si Si Si O O Si Si O Si O Si O Si Si Si O O Si O Si O O O Si Si O O Si O O Si O O Si O O O O O O O O O O Si O Si Si O O Si O O O O O O O O Si O O O O Hf Hf O O O O O O O O Hf Hf O O Hf O O O Hf O O O O Hf Hf O O O O Hf O Hf O O O Hf O Hf Hf O O O O O Hf Hf Hf O O O Hf Hf O O Hf O Hf O O O Hf O Hf O O O O Hf O Hf O Ge O O O O O O O Ge Ge O O O O Ca Ge Ca Ge O O Ge O", "tags": "0110111100111100010000100000110111010111101111010000110011100111100010102121122122212112121111111122221112222122121112211221221112222211211222111111111111111111111111", "positions_angstrom": [[9.99, 1.163, 5.378], [6.539, 1.075, 10.999], [3.35, 6.42, 13.487], [6.334, 0.602, 7.167], [10.382, 8.469, 9.306], [8.593, 5.686, 14.208], [9.755, 6.22, 13.181], [2.079, 3.576, 12.106], [8.33, 4.993, 7.87], [7.31, 4.896, 9.134], [10.322, 1.819, 9.333], [4.011, 8.603, 9.8], [8.246, 9.554, 10.742], [0.12, 3.008, 10.396], [10.016, 8.405, 7.758], [2.273, 7.023, 6.988], [2.165, 5.665, 6.09], [0.663, 7.055, 15.619], [5.89, 4.426, 8.454], [10.462, 2.546, 6.167], [2.137, 4.033, 8.159], [7.879, 7.685, 5.944], [4.937, 0.799, 11.215], [8.198, 4.75, 6.253], [9.816, 9.944, 7.257], [5.176, 10.099, 6.616], [4.969, 8.501, 6.837], [7.59, 0.715, 6.149], [3.484, 10.33, 13.806], [9.121, 7.358, 12.179], [8.616, 7.689, 7.382], [10.371, 2.447, 14.898], [0.77, 4.171, 11.34], [9.207, 8.981, 11.954], [2.608, 6.528, 8.513], [7.517, 5.174, 10.611], [9.007, 10.452, 5.932], [2.739, 3.187, 15.076], [3.742, 4.704, 10.199], [7.628, 0.367, 10.002], [0.275, 9.359, 11.593], [3.49, 7.952, 6.393], [3.515, 6.305, 15.103], [0.948, 8.409, 16.447], [8.769, 1.46, 9.654], [2.096, 0.679, 13.929], [8.546, 9.016, 5.181], [0.452, 6.951, 14.019], [6.987, 0.029, 8.532], [0.841, 7.789, 7.037], [8.214, 6.169, 5.41], [1.482, 3.083, 5.806], [4.015, 7.471, 10.964], [4.171, 7.588, 12.621], [6.249, 7.796, 6.1], [5.566, 3.624, 7.055], [2.465, 5.141, 9.322], [5.704, 7.448, 12.969], [0.76, 0.533, 9.62], [2.477, 4.132, 6.574], [10.492, 2.224, 7.749], [10.253, 4.9, 12.371], [4.701, 9.945, 10.386], [2.42, 9.044, 9.664], [4.387, 5.042, 15.559], [5.664, 2.043, 7.368], [4.088, 3.887, 6.427], [4.992, 8.235, 8.426], [0.908, 9.484, 10.084], [6.736, 4.058, 6.006], [1.195, 5.337, 10.293], [9.41, 3.754, 5.823], [3.646, 0.369, 21.806], [8.658, 0.442, 19.554], [2.233, 5.625, 22.29], [6.741, 9.685, 15.503], [2.738, 8.968, 20.154], [8.854, 2.127, 23.77], [8.856, 9.123, 23.771], [2.542, 5.529, 19.985], [1.118, 0.376, 22.005], [6.369, 3.877, 22.006], [0.796, 9.126, 23.817], [6.545, 5.727, 18.343], [10.15, 0.375, 23.397], [0.336, 7.072, 19.123], [2.684, 7.289, 18.151], [2.234, 9.125, 22.291], [5.074, 4.22, 17.918], [8.855, 5.627, 23.773], [0.201, 4.214, 18.838], [8.955, 3.656, 19.739], [7.721, 9.138, 20.22], [9.449, 0.028, 15.848], [7.958, 5.678, 20.109], [7.206, 0.518, 18.186], [3.952, 7.232, 19.672], [6.423, 2.294, 17.879], [8.897, 7.37, 21.813], [3.604, 9.123, 23.764], [8.898, 0.371, 21.814], [0.796, 2.126, 23.818], [1.28, 8.871, 18.385], [4.273, 9.99, 18.117], [1.404, 5.656, 18.134], [6.37, 0.378, 22.005], [3.644, 3.873, 21.807], [1.116, 3.875, 22.002], [4.897, 7.375, 23.392], [9.929, 9.398, 19.004], [7.486, 9.127, 22.298], [2.232, 2.127, 22.29], [8.181, 7.011, 17.907], [6.044, 2.126, 23.819], [5.438, 7.538, 18.285], [7.62, 3.905, 18.256], [7.59, 2.168, 20.187], [4.897, 0.375, 23.391], [10.15, 3.875, 23.396], [1.017, 2.218, 18.529], [2.484, 2.321, 20.117], [1.119, 7.375, 22.004], [6.371, 7.377, 22.007], [3.947, 3.885, 19.651], [4.897, 3.875, 23.391], [6.044, 5.625, 23.819], [6.886, 5.671, 16.274], [5.138, 9.029, 16.63], [5.082, 3.784, 12.643], [7.484, 2.127, 22.297], [3.602, 2.124, 23.761], [3.604, 5.627, 23.762], [0.797, 5.624, 23.817], [10.15, 7.375, 23.396], [1.698, 0.3, 18.881], [8.924, 7.599, 19.636], [3.646, 7.371, 21.806], [4.892, 2.04, 19.352], [10.147, 1.94, 20.056], [8.895, 3.874, 21.814], [7.485, 5.626, 22.299], [6.044, 9.128, 23.818], [3.54, 0.461, 19.654], [10.217, 5.958, 16.481], [8.39, 9.454, 15.016], [4.185, 7.636, 15.699], [7.55, 2.229, 15.903], [8.982, 7.904, 15.464], [8.658, 9.731, 13.296], [4.625, 0.623, 12.831], [2.62, 3.829, 17.848], [5.138, 5.57, 19.998], [3.867, 3.612, 16.423], [1.563, 1.901, 15.102], [1.546, 1.429, 16.757], [2.039, 6.11, 15.879], [4.229, 10.29, 15.23], [9.555, 1.937, 17.783], [5.92, 1.377, 14.604], [9.214, 1.75, 16.06], [6.593, 5.465, 12.807], [3.783, 3.561, 11.563], [3.304, 8.934, 13.039], [4.953, 2.222, 16.431], [8.45, 6.317, 16.023], [4.004, 2.005, 10.71]]}, "structure_after_r2SCAN": {"cell_angstrom": [10.5, 10.5, 29.0], "elements": "O O O Si O O Si O O Si Si Si O O Si Si O Si O Si O Si Si Si O O Si O Si O O O Si Si O O Si O O Si O O Si O O O O O O O O O O Si O Si Si O O Si O O O O O O O O Si O O O O Hf Hf O O O O O O O O Hf Hf O O Hf O O O Hf O O O O Hf Hf O O O O Hf O Hf O O O Hf O Hf Hf O O O O O Hf Hf Hf O O O Hf Hf O O Hf O Hf O O O Hf O Hf O O O O Hf O Hf O Ge O O O O O O O Ge Ge O O O O Ca Ge Ca Ge O O Ge O", "tags": "0110111100111100010000100000110111010111101111010000110011100111100010102121122122212112121111111122221112222122121112211221221112222211211222111111111111111111111111", "positions_angstrom": [[9.99, 1.163, 5.378], [6.624, 1.074, 10.954], [3.557, 6.328, 13.229], [6.334, 0.602, 7.167], [10.429, 8.448, 9.292], [8.777, 5.732, 14.034], [9.914, 6.205, 12.972], [2.195, 3.52, 12.049], [8.33, 4.993, 7.87], [7.31, 4.896, 9.134], [10.384, 1.782, 9.307], [4.06, 8.622, 9.748], [8.321, 9.511, 10.607], [0.232, 2.933, 10.373], [10.016, 8.405, 7.758], [2.273, 7.023, 6.988], [2.165, 5.665, 6.09], [0.956, 7.008, 15.313], [5.89, 4.426, 8.454], [10.462, 2.546, 6.167], [2.137, 4.033, 8.159], [7.879, 7.685, 5.944], [5.014, 0.828, 11.082], [8.198, 4.75, 6.253], [9.816, 9.944, 7.257], [5.176, 10.099, 6.616], [4.969, 8.501, 6.837], [7.59, 0.715, 6.149], [3.63, 10.281, 13.634], [9.28, 7.343, 11.983], [8.616, 7.689, 7.382], [10.652, 2.545, 14.568], [0.872, 4.096, 11.295], [9.307, 8.965, 11.802], [2.608, 6.528, 8.513], [7.517, 5.159, 10.615], [9.007, 10.452, 5.932], [3.082, 3.123, 14.745], [3.811, 4.714, 10.152], [7.696, 0.353, 9.957], [0.373, 9.396, 11.529], [3.49, 7.952, 6.393], [3.782, 6.231, 14.835], [1.304, 8.37, 16.096], [8.835, 1.442, 9.632], [2.236, 0.607, 13.696], [8.546, 9.016, 5.181], [0.689, 6.898, 13.729], [6.987, 0.029, 8.532], [0.841, 7.789, 7.037], [8.214, 6.169, 5.41], [1.482, 3.083, 5.806], [4.144, 7.448, 10.834], [4.353, 7.562, 12.457], [6.249, 7.796, 6.1], [5.566, 3.624, 7.055], [2.514, 5.136, 9.307], [5.883, 7.454, 12.818], [0.84, 0.502, 9.514], [2.477, 4.132, 6.574], [10.492, 2.224, 7.749], [10.309, 4.803, 12.272], [4.747, 9.977, 10.28], [2.478, 9.029, 9.606], [4.707, 4.984, 15.217], [5.664, 2.043, 7.368], [4.088, 3.887, 6.427], [4.992, 8.235, 8.426], [0.982, 9.475, 10.02], [6.736, 4.058, 6.006], [1.261, 5.304, 10.29], [9.41, 3.754, 5.823], [4.059, 0.35, 21.454], [9.03, 0.419, 19.201], [2.646, 5.606, 21.939], [7.006, 9.701, 15.302], [3.103, 8.953, 19.813], [9.267, 2.108, 23.418], [9.269, 9.104, 23.42], [2.91, 5.515, 19.637], [1.531, 0.357, 21.654], [6.782, 3.858, 21.654], [1.209, 9.107, 23.466], [6.87, 5.705, 18.052], [10.563, 0.356, 23.046], [0.719, 7.087, 18.797], [3.044, 7.278, 17.8], [2.647, 9.106, 21.939], [5.412, 4.206, 17.578], [9.268, 5.608, 23.421], [0.567, 4.214, 18.531], [9.31, 3.644, 19.372], [8.112, 9.128, 19.874], [9.78, 0.098, 15.529], [8.342, 5.655, 19.774], [7.589, 0.51, 17.834], [4.292, 7.217, 19.333], [6.787, 2.272, 17.546], [9.31, 7.351, 21.461], [4.017, 9.104, 23.412], [9.311, 0.352, 21.463], [1.209, 2.107, 23.467], [1.658, 8.876, 18.019], [4.637, 9.958, 17.816], [1.75, 5.647, 17.818], [6.783, 0.359, 21.653], [4.058, 3.854, 21.456], [1.53, 3.856, 21.651], [5.311, 7.356, 23.041], [10.296, 9.388, 18.615], [7.899, 9.107, 21.946], [2.645, 2.107, 21.938], [8.511, 7.004, 17.616], [6.457, 2.107, 23.467], [5.77, 7.521, 17.97], [7.96, 3.916, 17.897], [7.962, 2.154, 19.828], [5.31, 0.355, 23.039], [10.563, 3.856, 23.045], [1.366, 2.213, 18.206], [2.857, 2.311, 19.777], [1.532, 7.356, 21.653], [6.784, 7.358, 21.656], [4.312, 3.86, 19.309], [5.311, 3.856, 23.04], [6.457, 5.606, 23.468], [7.113, 5.788, 15.987], [5.42, 8.953, 16.329], [5.232, 3.688, 12.521], [7.897, 2.108, 21.946], [4.016, 2.104, 23.409], [4.018, 5.608, 23.41], [1.21, 5.605, 23.465], [10.563, 7.356, 23.045], [2.081, 0.295, 18.529], [9.32, 7.594, 19.309], [4.06, 7.352, 21.454], [5.26, 2.026, 19.022], [10.515, 1.914, 19.713], [9.308, 3.855, 21.463], [7.898, 5.607, 21.948], [6.457, 9.109, 23.467], [3.91, 0.453, 19.318], [10.498, 5.958, 16.199], [8.66, 9.498, 14.829], [4.442, 7.564, 15.399], [7.846, 2.239, 15.558], [9.288, 7.958, 15.233], [8.731, 9.748, 13.1], [4.712, 0.628, 12.676], [2.964, 3.801, 17.509], [5.494, 5.55, 19.674], [4.194, 3.555, 16.099], [1.815, 1.934, 14.776], [1.782, 1.446, 16.421], [2.31, 6.021, 15.595], [4.427, 10.236, 15.022], [9.868, 2.019, 17.461], [6.182, 1.313, 14.291], [9.524, 1.82, 15.737], [6.666, 5.407, 12.915], [3.894, 3.544, 11.481], [3.454, 8.878, 12.883], [5.271, 2.166, 16.138], [8.723, 6.379, 15.795], [4.092, 2.027, 10.558]]}, "run_times": ["melt and quench of 2 cells with the learned potential PET-MAD, 64 runs (166 atoms): 2,285 to 4,811 s each on 4 vCPUs (AMD EPYC, Intel Xeon).", "r²SCAN relaxation, 128 runs (166 atoms): 95 to 694 s each on 16 vCPUs (AMD EPYC, Intel Xeon).", "HSE06 single point, 4 runs (166 atoms): 393 to 558 s each on 16 vCPUs (AMD EPYC)."]}